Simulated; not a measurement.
{"formula": "BaYAuSe3", "space_group": "Cmcm", "property": "phonon spectrum", "method": {"name": "harmonic phonons by finite displacements in r²SCAN+rVV10", "program": "Our DFT code for the forces and phonopy 4.13 for the interpolation, with our own scripts for the force constants and sums", "known_error": "In our tests of r²SCAN, 11 of 136 crystals with a measured structure had an imaginary mode, and in 7 crystals whose lowest mode was at 20i to 73i cm⁻¹, VASP's lay within 9 cm⁻¹ of it."}, "notes": ["The force constants are from frozen waves at 6 distinct wavevectors, on a superlattice that is at least 8 Å across.", "The LO–TO splitting is from Born charges and ε∞ found by perturbation theory in our DFT code with r²SCAN.", "The optical frequencies at Γ are without the shift of the longitudinal modes.", "The zone's boundary is listed only where a wave doubles the cell.", "The dispersion's lines are in the reciprocal axes of the conventional cell, and run from Γ up to the wave that doubles the primitive cell. A point with * is interpolated, which is least sure for the lowest branches, and can make a real mode imaginary. At ζ = 0 the longitudinal modes have their shift for that direction. On a superlattice under 10 Å across, a low mode with * can be off by half or more, as one was in our test of HfVGe.", "A negative frequency is an imaginary one.", "Wavevectors q are in the reciprocal axes of the conventional cell. After ≡ comes the shortest equivalent one.", "The values leave out spin–orbit coupling.", "The remaining notes are on the crystal's structure and ground state.", "The gap in r²SCAN+rVV10 is typically 20 to 30% too narrow, by our tests."], "caution": "Some of these results are doubtful; see the notes after them.", "structure": {"cell": {"a": 4.213, "b": 14.101, "c": 10.664}, "sites": [["Ba", "4c", 0, 0.2481, 0.25], ["Y", "4a", 0, 0, 0], ["Au", "4c", 0, 0.5368, 0.25], ["Se", "4c", 0, 0.9213, 0.25], ["Se", "8f", 0, 0.3615, 0.5485]], "relaxed_in": "r²SCAN+rVV10", "starting_structure": "a calculated one from the Alexandria database"}, "values": {"has_imaginary_modes": true, "most_imaginary_frequency_cm-1": -17, "most_imaginary_at": "q = (1, 0, 0) ≡ (0, 1, 0)", "highest_frequency_cm-1": 210, "optical_frequencies_at_gamma_cm-1": [-15, 14, 42, 46, 48, 53, 56, 62, 67, 70, 83, 84, 89, 100, 114, 119, 128, 130, 130, 132, 142, 144, 148, 149, 150, 162, 166, 171, 177, 183, 184, 186, 192], "highest_longitudinal_frequency_at_gamma_cm-1": 210, "frequencies_at_zone_boundary_cm-1": {"q = (1, 0, 0) ≡ (0, 1, 0)": [-17, 17, 24, 39, 42, 46, 46, 48, 57, 60, 61, 64, 69, 73, 83, 96, 97, 112, 113, 129, 129, 131, 137, 142, 145, 150, 152, 156, 158, 166, 171, 172, 184, 187, 194, 210], "q = (1, 0, 1/2) ≡ (0, 1, 1/2)": [0, 0, 40, 40, 45, 45, 50, 50, 51, 51, 71, 71, 73, 73, 86, 86, 106, 106, 113, 113, 130, 130, 137, 137, 150, 150, 151, 151, 162, 162, 179, 179, 189, 189, 201, 201], "q = (0, 0, 1/2)": [4, 4, 25, 25, 33, 33, 43, 43, 51, 51, 78, 78, 78, 78, 93, 93, 97, 97, 117, 117, 130, 130, 137, 137, 149, 149, 153, 153, 170, 170, 183, 183, 183, 183, 201, 201], "q = (1/2, 1/2, 0)": [32, 38, 39, 39, 42, 44, 58, 58, 70, 77, 78, 81, 89, 94, 106, 107, 114, 118, 124, 129, 134, 137, 141, 145, 145, 160, 161, 161, 163, 164, 170, 172, 180, 181, 183, 186], "q = (1/2, 1/2, 1/2)": [35, 35, 40, 40, 43, 43, 57, 57, 77, 77, 84, 84, 94, 94, 103, 103, 114, 114, 122, 122, 135, 135, 140, 140, 156, 156, 163, 163, 166, 166, 171, 171, 181, 181, 184, 184]}, "dispersion_cm-1": {"(ζ, 0, 0)": {"ζ = 0": [-14, 0, 0, 0, 14, 42, 46, 48, 53, 56, 62, 67, 70, 83, 84, 89, 100, 114, 119, 128, 130, 130, 142, 144, 147, 148, 149, 162, 166, 171, 177, 183, 184, 186, 192, 199], "ζ = 1/2*": [33, 37, 39, 40, 42, 43, 57, 59, 70, 76, 78, 83, 89, 93, 102, 107, 118, 118, 123, 129, 134, 137, 140, 145, 146, 160, 161, 162, 162, 164, 170, 172, 180, 181, 183, 186], "ζ = 1": [-17, 17, 24, 39, 42, 46, 46, 48, 57, 60, 61, 64, 69, 73, 83, 96, 97, 112, 113, 129, 129, 131, 137, 142, 145, 150, 152, 156, 158, 166, 171, 172, 184, 187, 194, 210]}, "(0, ζ, 0)": {"ζ = 0": [-15, 0, 0, 0, 14, 42, 46, 48, 53, 56, 62, 67, 70, 83, 84, 89, 114, 119, 121, 128, 130, 132, 134, 142, 144, 148, 149, 150, 162, 166, 174, 177, 183, 186, 191, 210], "ζ = 1/2*": [-16, 15, 17, 30, 37, 43, 43, 47, 55, 56, 62, 65, 68, 78, 79, 94, 113, 113, 116, 128, 130, 131, 136, 141, 144, 149, 151, 153, 160, 166, 172, 173, 186, 189, 190, 210], "ζ = 1": [-17, 17, 24, 39, 42, 46, 46, 48, 57, 60, 61, 64, 69, 73, 83, 96, 97, 112, 113, 129, 129, 131, 137, 142, 145, 150, 152, 156, 158, 166, 171, 172, 184, 187, 194, 210]}, "(0, 0, ζ)": {"ζ = 0": [-15, 0, 0, 0, 14, 42, 48, 48, 53, 56, 62, 67, 70, 83, 84, 93, 100, 114, 119, 128, 130, 130, 132, 142, 148, 149, 150, 162, 163, 171, 177, 183, 184, 186, 192, 208], "ζ = 1/4*": [-12, 12, 12, 16, 27, 36, 46, 47, 49, 57, 66, 72, 74, 82, 83, 94, 99, 115, 118, 119, 128, 131, 133, 141, 148, 149, 149, 158, 166, 172, 179, 183, 184, 185, 195, 206], "ζ = 1/2": [4, 4, 25, 25, 33, 33, 43, 43, 51, 51, 78, 78, 78, 78, 93, 93, 97, 97, 117, 117, 130, 130, 137, 137, 149, 149, 153, 153, 170, 170, 183, 183, 183, 183, 201, 201]}}, "density_of_states": {"bin_width_cm-1": 20, "percent_of_modes": [2, 9, 13, 10, 9, 9, 11, 11, 16, 9, 1], "percent_imaginary": 0.4}, "mean_frequency_cm-1": null, "zero_point_energy_meV_per_atom": null, "vibrational_entropy_J_per_K_mol_atoms": null, "isochoric_heat_capacity_J_per_K_mol_atoms": null}, "ground_state": {"method": "r²SCAN+rVV10", "program": "our DFT code", "energy_above_hull_meV_per_atom": 16, "magnetic_order": "none"}, "notes_on_the_results": {"notes": ["There are imaginary modes at 2 of the 6 wavevectors that were calculated. The lowest calculated mode is 17i cm⁻¹ at the zone-boundary point q = (1, 0, 0) ≡ (0, 1, 0). It has 78% of its kinetic energy on Au and 14% on Se, and moves the atoms mostly along a. Au moves furthest. So the crystal would probably distort at 0 K, unless zero-point motion prevents it. Heat can make such a structure stable, which harmonic phonons can't show.", "The sums over the modes don't count as values, since they need every mode to be real. With every imaginary mode, which is 0.4% of all, taken as a real one of the same size, the sums over the zone give a mean frequency of 112 cm⁻¹, a zero-point energy of 20.7 meV per atom, and at 298 K an entropy of 44.6 and a heat capacity of 24.2 J/(K·mol of atoms)."]}, "run_times": {"this_property": ["Our DFT code, r²SCAN+rVV10 single point (12 atoms, 96 k-points): 22 s on 4 vCPUs (AMD EPYC).", "Our DFT code, r²SCAN+rVV10 single point, 55 runs: from 12 s (12 atoms, 96 k-points) to 38 s (24 atoms, 48 k-points) on 16 vCPUs (AMD EPYC), summing to 24 min.", "Our DFT code, r²SCAN DFPT permittivity and Born charges with their ground state (12 atoms, 81 k-points, further k-points of its own for the field's response): 56 s on 16 vCPUs (AMD EPYC).", "phonopy, phonon spectrum and thermal properties from given force constants (12 atoms): 5 s on 4 vCPUs (Intel Xeon).", "phonopy, phonon density of states from given force constants (12 atoms): 2 s on 4 vCPUs (Intel Xeon).", "phonopy, phonon dispersion from given force constants (12 atoms): 1 s on 4 vCPUs (Intel Xeon).", "Together these used 6.8 vCPU-hours."]}}